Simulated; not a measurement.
{"formula": "Cs3HClF", "space_group": "P2_1/m", "property": "effective masses", "method": {"name": "r²SCAN+rVV10 without spin–orbit coupling or phonons, as the bare bands' conductivity masses, averaged over each edge's carriers at 300 K", "program": "The DFT code and BoltzTraP2 26.3.1"}, "notes": ["A carrier's mass is the harmonic mean over directions.", "The distance to the next band is the least at one k-point, among the states within 0.1 eV of the edge.", "Values are capped at 50 mₑ. A heavier mass is only rough, and the interpolation's noise can make it far too light.", "Coordinates of k are in the reciprocal axes of the conventional cell.", "The remaining notes are on the crystal's structure and ground state.", "The gap in r²SCAN+rVV10 is typically 20 to 30% too narrow, by our tests."], "caution": "Some of these results are doubtful; see the notes after them.", "values": {"electron_mass_mₑ": 3.1, "electron_masses_by_direction_mₑ": {"along b": 1.8, "at 4° from a": 3.2, "at 4° from the normal to the ab plane": 12}, "electron_density_of_states_mass_mₑ": 4.1, "effective_density_of_conduction_states_at_300_K_per_cm3": 2.1e+20, "conduction_bottom_at": "near k = (0.02, 0, −0.27)", "distance_to_the_next_conduction_band_eV": 0.21, "hole_mass_mₑ": 18, "hole_masses_by_direction_mₑ": {"along b": 6.7, "at 4° from a": "over 50", "at 4° from the normal to the ab plane": "over 50"}, "hole_density_of_states_mass_mₑ": 19, "effective_density_of_valence_states_at_300_K_per_cm3": 2.1e+21, "valence_top_at": "near k = (0.5, 0.43, −0.25)", "distance_to_the_next_valence_band_eV": 0.0}, "structure": {"cell": {"a": 8.378, "b": 4.87, "c": 10.308, "beta": 109.96}, "sites": [["Cs", "2e", 0.0069, 0.25, 0.3116], ["Cs", "2e", 0.2883, 0.25, 0.9777], ["Cs", "2e", 0.585, 0.25, 0.3759], ["H", "2e", 0.1835, 0.25, 0.6153], ["Cl", "2e", 0.7402, 0.25, 0.7612], ["F", "2e", 0.6471, 0.25, 0.1302]], "relaxed_in": "r²SCAN+rVV10", "starting_structure": "a calculated one from the Alexandria database"}, "ground_state": {"method": "r²SCAN+rVV10", "program": "dft", "energy_above_hull_meV_per_atom": 58, "magnetic_order": "none"}, "notes_on_the_results": {"notes": ["Holes, whose edge lies at a point near k = (0.5, 0.43, −0.25): 6.65 mₑ along b, 67 at 4° from a and 170 at 4° from the normal to the ab plane, with a harmonic mean of 17.5. Their density-of-states mass, with all bands and valleys, is 19.4 mₑ. At the edge's own wavevector, the next band lies 0.04 eV lower. Among the states within 0.1 eV of the edge, that vertical distance falls to zero."], "on_the_method": {"known_error": "We have no test on bands as narrow as its electrons' and holes', whose masses depend strongly on the functional, and whose real carriers often hop as small polarons."}}, "run_times": {"this_property": ["r²SCAN+rVV10 single point with band energies, 5 runs (12 atoms, 32 k-points): from 8 s (bands at 44 k-points) to 31 s (bands at 320 k-points) on 16 vCPUs (Intel Xeon), summing to 92 s.", "r²SCAN+rVV10 single point with band energies (12 atoms, 32 k-points, bands at 2 k-points): 11 s on 4 vCPUs (Intel Xeon).", "BoltzTraP2, band interpolation and Boltzmann transport (12 atoms, 5 bands, 546 irreducible k-points): 5 s on 4 vCPUs (AMD EPYC).", "Together these used 26 vCPU-minutes."]}}